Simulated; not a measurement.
{"formula": "Ba3WO6", "space_group": "P-1", "property": "spin–orbit splittings at the band edges", "method": {"name": "r²SCAN with spin–orbit coupling", "program": "dft", "known_error": "In our tests on 11 semiconductors with no atom heavier than tellurium, r²SCAN's split-off energies were typically 5% under the measured ones (in Carrier and Wei, arXiv:cond-mat/0403409), while its gaps are usually too narrow, and its spin splittings have had only one test against measurement (Sakano et al., arXiv:1205.3005)."}, "notes": ["The bands, and so the gap, were made self-consistent with spin–orbit coupling, with no atom moved.", "The crystal has an inversion, which with time reversal keeps every level twofold, so no band's spins are split.", "Coordinates of k are in the reciprocal axes of the conventional cell.", "The remaining notes are on the crystal's structure and ground state.", "In a wide-gap oxide of Ti, V, Nb, Ta, Mo or W, the gap in r²SCAN is typically 0 to 15% below the measured edge of absorption, by our tests."], "structure": {"cell": {"a": 6.063, "b": 6.54, "c": 8.786, "alpha": 93.57, "beta": 90.07, "gamma": 90.28}, "sites": [["Ba", "2i", 0.2461, 0.2056, 0.2422], ["Ba", "2i", 0.2461, 0.7226, 0.4989], ["Ba", "2i", 0.2488, 0.6782, 0.0348], ["W", "2i", 0.2541, 0.2776, 0.7358], ["O", "2i", 0.0042, 0.4679, 0.7291], ["O", "2i", 0.069, 0.0519, 0.6858], ["O", "2i", 0.1975, 0.2668, 0.9531], ["O", "2i", 0.3074, 0.3223, 0.5255], ["O", "2i", 0.4427, 0.5228, 0.7912], ["O", "2i", 0.4832, 0.8803, 0.2571]], "relaxed_in": "r²SCAN", "starting_structure": "a calculated one from the Materials Project"}, "values": {"r²SCAN_gap_without_the_coupling_eV": 3.3, "r²SCAN_gap_with_the_coupling_eV": 3.28, "valence_top_at": "near k = (0, 0.46, −0.46)", "conduction_bottom_at": "Γ", "valence_spin_splitting_meV": 0, "valence_spin_splitting_coefficient_α_eV_Å": 0, "conduction_spin_splitting_meV": 0, "conduction_spin_splitting_coefficient_α_eV_Å": 0}, "ground_state": {"method": "r²SCAN", "program": "dft", "energy_above_hull_meV_per_atom": 37, "magnetic_order": "none"}, "notes_on_the_results": {"notes": ["Without the coupling, neither edge is a threefold level that lies clear of the other bands, so no split-off energy is given.", "The remaining notes are on the crystal's structure and ground state.", "The crystal's relaxation began in space group P1 with 20 atoms in the primitive cell, and ended within 0.03 Å of the higher symmetry of space group P-1.", "The crystal lies 37 meV per atom above another structure of this formula, one built by analogy with a form of Sr₃WO₆, in space group P1."]}, "run_times": {"this_property": ["r²SCAN+SOC single point with band energies (20 atoms, 32 k-points, with a search for the band edges over many further k-points): 57 s on 16 vCPUs (AMD EPYC)."]}}